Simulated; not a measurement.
{"film": "amorphous In–Ga–Zn oxide (In:Ga:Zn = 5:1:3)", "defect": "one added H", "series": "Added H atoms in amorphous In–Ga–Zn oxide (In:Ga:Zn = 5:1:3), from site to site", "method": "Plane-wave PAW DFT in our DFT code, at the one k-point (¼, ¼, ¼) and at the film's own fixed lattice. r²SCAN found the structures, with the middle of a smooth cutoff at 330 eV in the searches and then at 540 eV. HSE06, DD-PBE0 and HISS are single points at those structures, at 510 eV. DD-PBE0 has 1/ε∞ = 0.255 of exact exchange, by the film's calculated ε∞, and HISS is a double range-separated hybrid. An even number of electrons was relaxed without spin, and then tested for a lower magnetic state in r²SCAN, but in the hybrids only at saddles with a narrow gap. \"HSE06, relaxed\" is no single point, but has each structure converged again in HSE06. At each charge DFT relaxed starting structures about the site, and for a full shell that stayed there a learned potential proposed more. The lowest form at the site was taken, which needn't be the lowest in the cell. Where hops were searched, it then settled, step by step, into any lower minimum that it reaches with its electrons kept, either over less than 0.2 eV or, if that minimum is no hop away, by a way no higher than its lowest hop. Values are for the settled form unless they say otherwise. H was searched throughout one sphere, of radius 3.5 Å about an O, so its forms lie at different places. At +1 it's a hydroxyl. At −1 it was searched as H⁻ on metal, and separately as a hydroxyl beside two electrons that metals trap within 4.2 Å of the H, and a level takes the lower of those in each method unless it says otherwise. That second search mostly began by drawing two metals together as the O between them made way. It had no learned potential, hops or settling, so how fast its form arises is unknown, and charge 0 wasn't started from it. A hop moves an O or H by over 1.5 Å to another site, or changes what an H is bonded to. It keeps any trapped electrons at every minimum and saddle on its way, and in r²SCAN has a barrier back of at least 0.15 eV. Its barrier is r²SCAN's highest saddle over the start, with no zero-point energy or correction for images. Where it has several, those within 0.1 eV of that one were tested too, and some lower ones, as where its prefactor is large. Its rate adds the waiting time over any of them that lengthens the wait by a quarter or more in some method. An untested one may still be the slowest. A rate is along that one way, and counts no time in any minimum but the start. A hop's end may fall further. A single hop may be undone, so these aren't the activation energies of diffusion. Climbing-image nudged elastic bands (NEBs) ran towards the likeliest neighbouring minima. A saddle was sought at each hump, and any that converged was relaxed down both sides, until saddles, or NEBs with no hump, joined the two ends, or a few rounds had run. The lowest hops found are given, with each sort of end in turn. Rates are from harmonic transition-state theory with quantum modes and no thermal expansion, times Skodje and Truhlar's tunnelling factor for a parabolic barrier. A prefactor is one saddle's rate divided by exp(−barrier/kT), so it includes the zero-point energy, which the barrier leaves out. Every method's rate has r²SCAN's prefactor, in which any other mode within 15 cm⁻¹ of zero counts as 15. The modes are the whole cell's, at the lower cutoff. Structures and charges are r²SCAN's. In, Ga and Zn count as bonded to O within 2.65, 2.35 and 2.5 Å, and to H within 2.45, 2.2 and 2.25. A bond to O is broken or made if it passes that by 0.15 Å on both sides. Coordinates are in Å from the O, the vacant site, the H or the middle of two H.", "film's_making": "The film is modelled by 6 cubic, periodic and stoichiometric cells of 168 atoms, with no surface and no hydrogen of their own. A learned potential cooled each from a melt, at 10 K/ps from 1,900 to 700 K, at no pressure. 2 more of this film's cells were dropped for beginning to crystallise. r²SCAN relaxed the cells to zero pressure, though a cube keeps a shear stress of about 1 GPa, and aged them: it put a vacancy (neutral, and +2) or a proton at each O, or a hydride beside each metal atom, relaxed, undid that and relaxed again, and kept any form that was over 0.04 eV lower with no O–O or metal–metal bond. A wider search can still find lower ones. A sputtered or ALD film isn't made so, and its structure may differ.", "known_errors": "At 34 sites r²SCAN's search was repeated with twice the effort and another seed. Of their 50 lowest barriers, 37 stayed within 0.05 eV. The rest moved by a median of 24%, and three several-fold, mostly as the defect began in another form. At the full cutoff and with opposite finite differences, 12 hops' r²SCAN prefactors moved by 0.08 of a decade (root mean square; 20%), but the harmonic approximation itself wasn't tested. Converged again in cells eight times as large, in r²SCAN at the lower cutoff, 61 barriers moved by 0.10 eV (root mean square; 12% of their mean), and most where the defect rearranges the film widely. Nine more had saddles whose filled level lay over r²SCAN's conduction edge or within 0.3 eV of it, and at least four of those ionised. Even with their electrons kept at the defect, the nine fell by 25% on average (17% in HSE06 at those structures), and two by over 75%. At the same structures, 31 r²SCAN barriers differed in VASP by 0.05 eV (root mean square; 6%). Against the RPA at the same structures, 36 barriers of defects with H were on average 12% lower in r²SCAN, and 7 to 8% in HSE06 and DD-PBE0, while HISS's scattered by 12%. For 24 of bare vacancies, the root mean square difference was 5% in HSE06 and DD-PBE0, 10% in r²SCAN and 14% in HISS. ", "lab_check": "We found no measurement of single hops in a film, or of H⁻'s, so only H⁺'s long-range diffusion was tested. For H⁺ in crystalline In₂O₃, HSE06's diffusivity at 450 °C was 6 times the measured one, within our bar of 30 times, but its activation energy was 44% (0.21 eV) too high, which misses our bar of 25%. In amorphous InGaZnO₄, HSE06's diffusivity (a geometric mean of eight cells) was off from four measured ones by a factor of 12 (from the logarithms' root mean square), within the bar of 30, being about 12 times too low at 100 °C and 19 times too high at 400. Its activation energy was 54% (0.44 eV) over the slope through those four, which misses the bar of 25%, and the other methods' were 46 to 68% over. The search was widened after the first comparison, in which HSE06 had a factor of 14 and 61%. The four are from one study, by way of a later paper's figure, of films rich in H whose ratio we took to be 1:1:1, and don't lie on one line: deuterium's slope up to 200 °C is 0.89 eV, and H's from 300 °C is 1.29. In crystalline ZnO, where we set no bar as measured slopes disagree, HSE06's diffusivity at 300 °C was about 85 times two measured ones, which traps may lower. Models of films' anneals and transistors' drift that were built on like calculations have missed their tests against measurements.", "cell": {"atoms": "In40 Ga8 Zn24 O96", "side_Å": 12.89, "film's_density_g/cm³": 6.31}, "site": "cell 1, site 110, an O that was chosen at random, apart from its cell's others", "charges": [{"charge": "+1", "start": {"hydrogen_is": "a hydroxyl", "hydrogen": [{"nearest_O_Å": 0.978, "next_O_Å": 2.0, "between_those_O_Å": 2.96, "nearest_O's_metals": "In at 2.18 Å (6 O), Zn at 2.20 Å (6 O), In at 2.25 Å (6 O)", "Bader_charge_e": 0.58}]}, "search": "19 relaxations at neighbouring places, 30 NEBs and 31 saddles", "hops": [{"hop": "the proton moves to another O", "saddles_on_the_way": 2, "at_the_highest": "H turns on its O", "H_moves_Å": [3.04], "film's_change": {"furthest_move": "O by 0.22 Å"}, "saddle": {"its_unstable_mode_moves_most": "H", "hydrogen": [{"nearest_O_Å": 0.958, "next_O_Å": 2.36, "between_those_O_Å": 3.1, "nearest_O's_metals": "In at 2.10 Å (6 O), In at 2.10 Å (6 O)", "Bader_charge_e": 0.53}], "atoms_within_3.5_Å_of_the_moving_H_xyz": "H 0.00 0.00 0.00; O 0.87 0.17 0.36; Zn -1.44 -1.23 -0.94; O -0.99 0.29 -2.12; O -0.41 2.49 -0.01; In 1.62 1.77 -0.78; In 2.06 -1.12 1.51; In -2.26 1.56 0.64; O 0.39 -2.24 -1.78; O -2.92 -0.38 0.16; O -1.34 -2.53 0.86; O -1.12 1.43 2.48; In 0.61 -0.53 -3.27; O 2.93 -1.72 -0.26; O 2.37 0.44 -2.46", "imaginary_wavenumber_cm⁻¹": 418}, "end": {"hydrogen_is": "a hydroxyl", "hydrogen": [{"nearest_O_Å": 0.987, "next_O_Å": 1.87, "between_those_O_Å": 2.6, "nearest_O's_metals": "In at 2.11 Å (6 O), In at 2.13 Å (5 O), In at 2.23 Å (6 O)", "Bader_charge_e": 0.61}]}, "end_over_the_start_eV": {"r²SCAN": 0.42, "HSE06": 0.43, "DD-PBE0": 0.43, "HISS": 0.46, "HSE06, relaxed": 0.43}, "barrier_eV": {"r²SCAN": 0.69, "HSE06": 0.69, "DD-PBE0": 0.68, "HISS": 0.64, "HSE06, relaxed": 0.69}, "barrier's_range_across_methods": {"eV": 0.05, "percent_of_their_mean": 8}, "zero-point_change_eV": -0.03, "other_saddles_that_slow_it": [{"over_r²SCAN's_highest_eV": {"r²SCAN": -0.17, "HSE06": -0.15, "DD-PBE0": -0.14, "HISS": -0.03}, "imaginary_wavenumber_cm⁻¹": 830, "zero-point_change_eV": -0.11, "prefactor_THz": {"100 °C": 72.0, "250 °C": 30.0, "400 °C": 18.0}}], "rates": {"100 °C": {"prefactor_THz": 17.0, "log10_of_the_rate_per_second": {"r²SCAN": 3.9, "HSE06": 4.0, "DD-PBE0": 4.0, "HISS": 4.5, "HSE06, relaxed": 3.9}, "range_in_decades": 0.7, "H's_rate_over_D's": 1.7}, "250 °C": {"prefactor_THz": 16.0, "log10_of_the_rate_per_second": {"r²SCAN": 6.5, "HSE06": 6.6, "DD-PBE0": 6.6, "HISS": 6.9, "HSE06, relaxed": 6.6}, "range_in_decades": 0.4, "H's_rate_over_D's": 1.5}, "400 °C": {"prefactor_THz": 16.0, "log10_of_the_rate_per_second": {"r²SCAN": 8.0, "HSE06": 8.0, "DD-PBE0": 8.0, "HISS": 8.2, "HSE06, relaxed": 8.0}, "range_in_decades": 0.2, "H's_rate_over_D's": 1.4}}, "notes": ["Its rates, and H's over D's (in r²SCAN), count the other saddle given too, while the barrier and the prefactor beside them are those of r²SCAN's highest alone. A height over it is from single points at both saddles, as the search left them, with spin tested only at a narrow gap. Relaxed HSE06 takes HSE06's."]}, {"hop": "the proton moves to another O", "saddles_on_the_way": 2, "H_moves_Å": [2.71], "film's_change": {"furthest_move": "Zn by 0.55 Å", "move_over_0.5_Å": "1 Zn", "bonds_broken": "1 Zn–O", "bonds_made": "1 Zn–O"}, "saddle": {"its_unstable_mode_moves_most": "H", "hydrogen": [{"nearest_O_Å": 1.2, "next_O_Å": 1.26, "between_those_O_Å": 2.45, "nearest_O's_metals": "In at 2.17 Å (6 O), In at 2.22 Å (6 O), Zn at 2.24 Å (6 O)", "Bader_charge_e": 0.58}], "atoms_within_3.5_Å_of_the_moving_H_xyz": "H 0.00 0.00 0.00; O 0.62 -0.26 0.99; O -0.68 0.02 -1.07; Zn -1.00 -1.64 0.31; In 1.78 1.44 0.30; O -0.21 2.25 1.07; In 0.86 -0.88 -2.28; O 0.62 -2.58 -0.81; In -1.99 1.20 1.68; O 2.58 0.13 -1.47; O -2.70 -0.70 1.17; O 1.25 2.78 -1.26; In -2.54 1.07 -1.86; In 2.00 -1.31 2.38; O -2.61 2.24 -0.04", "imaginary_wavenumber_cm⁻¹": 1039}, "end": {"hydrogen_is": "a hydroxyl", "hydrogen": [{"nearest_O_Å": 0.969, "next_O_Å": 2.14, "between_those_O_Å": 3.09, "nearest_O's_metals": "In at 2.24 Å (6 O), In at 2.28 Å (6 O), Zn at 2.35 Å (6 O)", "Bader_charge_e": 0.55}]}, "end_over_the_start_eV": {"r²SCAN": 0.3, "HSE06": 0.3, "DD-PBE0": 0.3, "HISS": 0.32, "HSE06, relaxed": 0.29}, "barrier_eV": {"r²SCAN": 0.97, "HSE06": 0.99, "DD-PBE0": 1.0, "HISS": 1.05, "HSE06, relaxed": 1.0}, "barrier's_range_across_methods": {"eV": 0.08, "percent_of_their_mean": 8}, "zero-point_change_eV": -0.14, "rates": {"100 °C": {"prefactor_THz": 1900.0, "log10_of_the_rate_per_second": {"r²SCAN": 2.2, "HSE06": 1.9, "DD-PBE0": 1.8, "HISS": 1.1, "HSE06, relaxed": 1.8}, "range_in_decades": 1.1, "H's_rate_over_D's": 6.1}, "250 °C": {"prefactor_THz": 440.0, "log10_of_the_rate_per_second": {"r²SCAN": 5.3, "HSE06": 5.1, "DD-PBE0": 5.0, "HISS": 4.5, "HSE06, relaxed": 5.0}, "range_in_decades": 0.8, "H's_rate_over_D's": 3.4}, "400 °C": {"prefactor_THz": 210.0, "log10_of_the_rate_per_second": {"r²SCAN": 7.1, "HSE06": 6.9, "DD-PBE0": 6.8, "HISS": 6.4, "HSE06, relaxed": 6.9}, "range_in_decades": 0.6, "H's_rate_over_D's": 2.6}}}, {"hop": "the proton moves to another O", "saddles_on_the_way": 2, "H_moves_Å": [4.05], "film's_change": {"furthest_move": "O by 0.99 Å", "move_over_0.5_Å": "1 O and 1 Zn", "bonds_broken": "1 In–O and 1 Zn–O", "bonds_made": "2 In–O and 1 Zn–O"}, "saddle": {"its_unstable_mode_moves_most": "H", "hydrogen": [{"nearest_O_Å": 1.191, "next_O_Å": 1.31, "between_those_O_Å": 2.42, "nearest_O's_metals": "In at 2.13 Å (6 O), In at 2.15 Å (5 O), In at 2.32 Å (5 O)", "Bader_charge_e": 0.6}], "atoms_within_3.5_Å_of_the_moving_H_xyz": "H 0.00 0.00 0.00; O -0.51 1.07 -0.07; O 0.93 -0.79 0.45; In 1.26 1.36 1.08; O -2.51 -0.90 0.50; O 1.19 0.33 -2.44; In -2.24 1.11 1.21; In 2.52 -0.62 -1.18; O -0.72 -2.23 -1.65; In 0.40 -2.89 0.07; Ga -2.31 -1.38 -1.24; In -1.53 1.83 -2.02; O 2.99 1.16 -0.05; O 0.01 1.95 2.74; O -2.24 -0.05 -2.52; Zn -0.27 -0.66 -3.36", "imaginary_wavenumber_cm⁻¹": 1110}, "end": {"hydrogen_is": "a hydroxyl", "hydrogen": [{"nearest_O_Å": 0.978, "next_O_Å": 2.09, "between_those_O_Å": 3.03, "nearest_O's_metals": "In at 2.26 Å (6 O), In at 2.39 Å (6 O), In at 2.50 Å (6 O)", "Bader_charge_e": 0.58}]}, "end_over_the_start_eV": {"r²SCAN": 0.26, "HSE06": 0.32, "DD-PBE0": 0.33, "HISS": 0.43, "HSE06, relaxed": 0.31}, "barrier_eV": {"r²SCAN": 1.02, "HSE06": 1.06, "DD-PBE0": 1.08, "HISS": 1.23, "HSE06, relaxed": 1.06}, "barrier's_range_across_methods": {"eV": 0.22, "percent_of_their_mean": 20}, "zero-point_change_eV": -0.13, "rates": {"100 °C": {"prefactor_THz": 1600.0, "log10_of_the_rate_per_second": {"r²SCAN": 1.5, "HSE06": 0.9, "DD-PBE0": 0.6, "HISS": -1.5, "HSE06, relaxed": 0.9}, "range_in_decades": 2.9, "H's_rate_over_D's": 6.0}, "250 °C": {"prefactor_THz": 350.0, "log10_of_the_rate_per_second": {"r²SCAN": 4.8, "HSE06": 4.3, "DD-PBE0": 4.2, "HISS": 2.7, "HSE06, relaxed": 4.3}, "range_in_decades": 2.1, "H's_rate_over_D's": 3.3}, "400 °C": {"prefactor_THz": 170.0, "log10_of_the_rate_per_second": {"r²SCAN": 6.6, "HSE06": 6.3, "DD-PBE0": 6.2, "HISS": 5.0, "HSE06, relaxed": 6.3}, "range_in_decades": 1.6, "H's_rate_over_D's": 2.5}}}]}, {"charge": "−1", "start": {"hydrogen_is": "H on metal", "hydrogen": [{"nearest_O_Å": 2.289, "its_metals": "In at 1.88 Å (6 O), In at 1.91 Å (5 O)", "Bader_charge_e": -0.43}]}, "search": "22 relaxations at neighbouring places, 16 NEBs and 23 saddles", "ionising": "It can give electrons to the conduction band, as it becomes a hydroxyl. In r²SCAN the lowest such way found has its top 0.47 eV over the start. That is only an upper bound, and has no rate, since the band lies well over its true edge at this k-point.", "hops": [{"hop": "H moves among the metals", "saddles_on_the_way": 2, "H_moves_Å": [3.37], "film's_change": {"furthest_move": "O by 1.08 Å", "move_over_0.5_Å": "2 O", "bonds_broken": "2 In–O", "bonds_made": "1 In–O"}, "saddle": {"its_unstable_mode_moves_most": "H", "hydrogen": [{"nearest_O_Å": 2.232, "its_metals": "In at 1.78 Å (5 O), In at 2.10 Å (5 O)", "Bader_charge_e": -0.38}], "atoms_within_3.5_Å_of_the_moving_H_xyz": "H 0.00 0.00 0.00; In 0.59 1.03 -1.33; In -0.37 1.01 1.80; O 1.58 0.09 1.57; O -0.58 -2.23 -0.34; O -1.31 1.98 -0.40; In 1.12 -2.35 0.81; O -2.20 0.04 1.79; O 0.22 -0.46 -2.80; In -1.53 -1.45 -2.08; O -0.22 -1.87 2.47; In -2.07 -2.08 1.14; In -3.14 0.97 0.01; O 2.66 0.23 -1.93; O -3.06 -1.10 -0.61; O 1.92 2.72 -1.03", "imaginary_wavenumber_cm⁻¹": 130}, "end": {"hydrogen_is": "H on metal", "hydrogen": [{"nearest_O_Å": 2.358, "its_metals": "In at 1.83 Å (4 O), In at 1.89 Å (5 O)", "Bader_charge_e": -0.41}]}, "end_over_the_start_eV": {"r²SCAN": -0.13, "HSE06": -0.18, "DD-PBE0": -0.19, "HISS": -0.29, "HSE06, relaxed": -0.18}, "barrier_eV": {"r²SCAN": 0.31, "HSE06": 0.25, "DD-PBE0": 0.25, "HISS": 0.19, "HSE06, relaxed": 0.26}, "barrier's_range_across_methods": {"eV": 0.13, "percent_of_their_mean": 50}, "zero-point_change_eV": 0.01, "other_saddles_that_slow_it": [{"over_r²SCAN's_highest_eV": {"r²SCAN": -0.01, "HSE06": 0.04, "DD-PBE0": 0.05, "HISS": 0.13}, "imaginary_wavenumber_cm⁻¹": 117, "zero-point_change_eV": -0.02, "prefactor_THz": {"100 °C": 2.4, "250 °C": 2.3, "400 °C": 2.2}}], "rates": {"100 °C": {"prefactor_THz": 0.24, "log10_of_the_rate_per_second": {"r²SCAN": 7.1, "HSE06": 7.9, "DD-PBE0": 7.9, "HISS": 8.0, "HSE06, relaxed": 7.7}, "range_in_decades": 0.9, "H's_rate_over_D's": 1.1}, "250 °C": {"prefactor_THz": 0.24, "log10_of_the_rate_per_second": {"r²SCAN": 8.3, "HSE06": 8.9, "DD-PBE0": 8.9, "HISS": 9.1, "HSE06, relaxed": 8.8}, "range_in_decades": 0.8, "H's_rate_over_D's": 1.1}, "400 °C": {"prefactor_THz": 0.23, "log10_of_the_rate_per_second": {"r²SCAN": 9.0, "HSE06": 9.4, "DD-PBE0": 9.4, "HISS": 9.7, "HSE06, relaxed": 9.3}, "range_in_decades": 0.7, "H's_rate_over_D's": 1.0}}, "notes": ["Its rates, and H's over D's (in r²SCAN), count the other saddle given too, while the barrier and the prefactor beside them are those of r²SCAN's highest alone. A height over it is from single points at both saddles, as the search left them, with spin tested only at a narrow gap. Relaxed HSE06 takes HSE06's."]}, {"hop": "H moves among the metals", "saddles_on_the_way": 1, "H_moves_Å": [2.19], "film's_change": {"furthest_move": "O by 1.04 Å", "move_over_0.5_Å": "2 O", "bonds_broken": "1 In–O", "bonds_made": "1 In–O"}, "saddle": {"its_unstable_mode_moves_most": "H", "hydrogen": [{"nearest_O_Å": 2.098, "its_metals": "In at 1.77 Å (5 O), In at 2.00 Å (5 O), In at 2.28 Å (6 O)", "Bader_charge_e": -0.39}], "atoms_within_3.5_Å_of_the_moving_H_xyz": "H 0.00 0.00 0.00; In -0.87 -1.14 1.05; In -0.34 0.78 -1.81; O 1.69 -0.37 1.19; In 0.72 1.70 1.33; O -1.81 -0.66 -1.23; O -0.49 2.41 -0.35; O 1.68 0.16 -1.87; O -1.05 0.74 2.27; O -0.80 -3.21 0.44; O 2.20 2.58 0.11; In 3.10 -1.41 0.10", "imaginary_wavenumber_cm⁻¹": 74}, "end": {"hydrogen_is": "H on metal", "hydrogen": [{"nearest_O_Å": 2.194, "its_metals": "In at 1.88 Å (5 O), In at 1.95 Å (5 O), In at 2.28 Å (6 O)", "Bader_charge_e": -0.44}]}, "end_over_the_start_eV": {"r²SCAN": 0.24, "HSE06": 0.21, "DD-PBE0": 0.21, "HISS": 0.21, "HSE06, relaxed": 0.2}, "barrier_eV": {"r²SCAN": 0.41, "HSE06": 0.36, "DD-PBE0": 0.36, "HISS": 0.35, "HSE06, relaxed": 0.36}, "barrier's_range_across_methods": {"eV": 0.05, "percent_of_their_mean": 15}, "zero-point_change_eV": 0.0, "rates": {"100 °C": {"prefactor_THz": 3.2, "log10_of_the_rate_per_second": {"r²SCAN": 7.0, "HSE06": 7.7, "DD-PBE0": 7.6, "HISS": 7.8, "HSE06, relaxed": 7.6}, "range_in_decades": 0.7, "H's_rate_over_D's": 1.1}, "250 °C": {"prefactor_THz": 3.4, "log10_of_the_rate_per_second": {"r²SCAN": 8.6, "HSE06": 9.1, "DD-PBE0": 9.0, "HISS": 9.1, "HSE06, relaxed": 9.0}, "range_in_decades": 0.5, "H's_rate_over_D's": 1.0}, "400 °C": {"prefactor_THz": 3.5, "log10_of_the_rate_per_second": {"r²SCAN": 9.5, "HSE06": 9.9, "DD-PBE0": 9.8, "HISS": 9.9, "HSE06, relaxed": 9.8}, "range_in_decades": 0.4, "H's_rate_over_D's": 1.0}}}]}], "note_on_the_runs": "A run of rough relaxations has up to four, with the time of all and the steps of the longest.", "run_times": ["rough r²SCAN relaxations of a search, in our DFT code, 11 runs (169 atoms): 131 to 453 s each on 8 vCPUs (AMD EPYC).", "rough r²SCAN bands, with their saddles and descents, in our DFT code, 46 runs (169 atoms): 122 to 2,511 s each on 8 vCPUs (AMD EPYC, Intel Xeon).", "r²SCAN saddle search and single point, in our DFT code, 6 runs (169 atoms): 267 to 521 s each on 8 vCPUs (AMD EPYC).", "single points in HSE06, DD-PBE0, HISS, with the search for lower states, in our DFT code, 10 runs (169 atoms): 38 to 64 s each on one H200.", "HSE06 saddle search and single point, in our DFT code, 5 runs (169 atoms): 32 to 41 s each on one H200.", "r²SCAN relaxation and single point, in our DFT code, 5 runs (169 atoms): 224 to 303 s each on 8 vCPUs (AMD EPYC, Intel Xeon).", "HSE06 relaxation and single point, in our DFT code, 5 runs (169 atoms): 27 to 33 s each on one H200.", "the whole cell's rough r²SCAN force constants, by finite differences, in our DFT code, 7 runs (169 atoms): 175 to 225 s each on one H200.", "the whole cell's rough r²SCAN force constants, by finite differences, in our DFT code, 2 runs (169 atoms): 197 to 205 s each on one H100.", "single points in r²SCAN, HSE06, DD-PBE0, HISS, with the search for lower states, in our DFT code, 4 runs (169 atoms): 41 to 50 s each on one H100."]}